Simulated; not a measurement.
{"formula": "Pb2AcPaS6", "space_group": "R3", "property": "electric field gradients and quadrupole couplings", "method": {"name": "r²SCAN+rVV10", "program": "dft", "known_error": "In our tests on 74 crystals, 83 quadrupole couplings of various elements lay typically 10% from the measured ones, and within 25% four times in five, though small ones can be far off."}, "notes": ["The gradients are for atoms at rest. Vzz is the tensor's principal value of largest size. A coupling is the size of eQVzz/h, for the isotope's tabulated quadrupole moment Q (Stone, IAEA, INDC(NDS)-0833, 2021). A site's number counts its element's sites in the structure's order. The gradients are calculated with harder PAW data than usual, which can change the gradients at elements other than Pa by about a tenth.", "Spin–orbit coupling is left out, which can move the gradients at and beside Pb and Pa. In our tests it moved some heavy elements' by next to nothing, and Bi's in Bi₂Se₃ by over half.", "The remaining notes are on the crystal's structure and ground state.", "Few compounds of Pa have been made, so a missing competing phase is likelier than usual.", "Without spin–orbit coupling, the gap in r²SCAN+rVV10 of a compound of Pb, Bi or Po can be far wider than the real one, as it is in PbTe and Bi₂Te₃.", "With spin–orbit coupling a gap in r²SCAN+rVV10 is usually too narrow, so it needn't be nearer the real one than the gap without."], "values": {"sites": {"Pb1": {"Vzz_1e21_V_per_m2": -1.42, "asymmetry": 0.0}, "Pb2": {"Vzz_1e21_V_per_m2": 1.74, "asymmetry": 0.0}, "Ac": {"Vzz_1e21_V_per_m2": 12.8, "asymmetry": 0.0}, "Pa": {"Vzz_1e21_V_per_m2": 5.01, "asymmetry": 0.0, "Vzz_axis": "along c"}, "S1": {"Vzz_1e21_V_per_m2": 3.38, "asymmetry": 0.57, "isotope": "33S", "quadrupole_coupling_size_MHz": 5.68, "highest_NQR_line_MHz": 2.99}, "S2": {"Vzz_1e21_V_per_m2": 4.36, "asymmetry": 0.38, "isotope": "33S", "quadrupole_coupling_size_MHz": 7.31, "highest_NQR_line_MHz": 3.74}}}, "structure": {"cell": {"a": 7.332, "c": 18.65}, "sites": [["Pb", "3a", 0, 0, 0], ["Pb", "3a", 0, 0, 0.4929], ["Ac", "3a", 0, 0, 0.2084], ["Pa", "3a", 0, 0, 0.6996], ["S", "9b", 0.0011, 0.382, 0.4373], ["S", "9b", 0.0555, 0.6697, 0.2746]], "relaxed_in": "r²SCAN+rVV10", "starting_structure": "a calculated one from the Alexandria database"}, "ground_state": {"method": "r²SCAN+rVV10", "program": "dft", "energy_above_hull_meV_per_atom": 62, "magnetic_order": "none"}, "run_times": {"this_property": ["r²SCAN+rVV10 single point with electric field gradients (10 atoms, 5×5×5 k-mesh, 800 eV cutoff): 35 s on 16 vCPUs (AMD EPYC)."]}}